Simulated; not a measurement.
{"formula": "FeNb2Se4", "space_group": "C2/m", "property": "magnetic moments under pressure", "method": {"name": "r²SCAN, from cells of slightly less and more volume with the shape and atoms relaxed, at 0 K", "program": "dft", "known_error": "In our tests of r²SCAN on three strongly magnetic metals, the net moment's fall with pressure was within 12% of the measured one in two of them, but three times too small in YFe₂, and in 29 crystals whose d ln m/d ln V was 1 or more, another meta-GGA found no magnetic order in half, and typically differed by a factor of two in the rest."}, "notes": ["The remaining notes are on the crystal's structure and ground state.", "Without a U, r²SCAN can turn an insulating sulfide or selenide with moments into a metal, as r²SCAN did GaV₄S₈ in our tests, though most such metals had no gap in HSE06 either.", "r²SCAN can give a metal moments that are too large, or that the real one lacks, and can choose the wrong order.", "r²SCAN puts the magnetic metals Cr, Fe and Co too low in energy beside many of their compounds, so this crystal's energy above the hull may be too high."], "caution": "Some of these results are doubtful; see the notes after them.", "structure": {"cell": {"a": 13.887, "b": 3.508, "c": 6.327, "beta": 116.1}, "sites": [["Fe", "2a", 0, 0, 0], ["Nb", "4i", 0.2554, 0, 0.3161], ["Se", "4i", 0.1026, 0, 0.4428], ["Se", "4i", 0.3627, 0, 0.0251]], "relaxed_in": "r²SCAN", "starting_structure": "a calculated one from the Alexandria database"}, "values": {"log_moment_slope_with_log_volume": 0.39, "hydrostatic_bulk_modulus_GPa": 79.7}, "ground_state": {"method": "r²SCAN", "program": "dft", "energy_above_hull_meV_per_atom": 62, "magnetic_order": "antiferromagnetic"}, "notes_on_the_results": {"notes": ["With 2% less and more volume (steps of 0.02 in ln V), and the shape and atoms relaxed, in the same magnetic order, the pressure changes by +1.67 and −1.51 GPa, which is a bulk modulus of 79.7 GPa. Each 1% of volume changes a by 0.43%, b by 0.29% and c by 0.30%, and the angles too.", "The integral of the spin density's size, which is 0.58 μB per atom, changes by −0.87% when squeezed and by +0.70% when stretched, so d ln m/d ln V is 0.39.", "Its elastic constants didn't settle whether the structure is mechanically stable, and these results are for it with its symmetry kept."]}, "run_times": {"this_property": ["r²SCAN relaxation in a fixed cell, 7 runs (14 atoms, 400 k-points, spin-polarised): from 68 s to 2.3 min (both of those: 4 steps) on 16 vCPUs (Intel Xeon), summing to 11 min."]}}